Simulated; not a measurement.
{"formula": "Ba2GeTe2Se2", "space_group": "P2_1/m", "property": "point defect", "of": {"defect": "Se vacancy"}, "method": {"name": "HSE06 supercell at one k-point, with the atoms held where r²SCAN+rVV10 left them after a search in PBEsol, and corrected for its size", "program": "VASP 6.6.1, with our DFT code for the band gap and the permittivities, and pydefect 0.10.1 for the correction", "known_error": "Seven anion vacancies' levels were 0.5 eV from measured ones on average."}, "notes": ["Charges from +2 to 0 were calculated, in a supercell of 56 atoms whose images lie 12.3 Å apart. There, at one mean-value k-point, away from Γ, VASP relaxed six defect structures with PBEsol, and then, with r²SCAN+rVV10, the best at each charge that the defect held. A relaxation stops, often at its first step in the second functional, once it is predicted to gain under 4 meV more in the first or 8 meV in the second, and that gain is counted. One that runs out of steps may have up to 50 meV left. The size correction (after Kumagai and Oba) uses a static permittivity of 11.3 to 14.1 by axis.", "Only the nearest neighbours are listed, so longer bonds may be left out.", "The remaining notes are on the crystal's structure and ground state.", "Without spin–orbit coupling, a narrow gap in r²SCAN+rVV10 of a compound of Sb, Te, Hg or Tl can be too wide as well as too narrow.", "With spin–orbit coupling a gap in r²SCAN+rVV10 is usually too narrow, so it needn't be nearer the real one than the gap without."], "caution": "Some of these results are doubtful; see the notes after them.", "structure": {"cell": {"a": 7.429, "b": 7.211, "c": 9.296, "beta": 108.36}, "sites": [["Ba", "2e", 0.219, 0.25, 0.0546], ["Ba", "2e", 0.2292, 0.25, 0.5568], ["Ge", "2e", 0.7856, 0.25, 0.1989], ["Te", "2e", 0.6062, 0.25, 0.3955], ["Te", "2e", 0.6144, 0.25, 0.9112], ["Se", "4f", 0.0039, 0.0041, 0.7458]], "relaxed_in": "r²SCAN+rVV10", "starting_structure": "a calculated one from the Materials Project"}, "values": {"host_band_gap_eV": 1.55, "stable_charges": [2, 0], "further_charges_may_be_stable": true, "transition_levels": [{"charges": "+2/0", "above_valence_band_eV": 0.44, "below_conduction_band_eV": 1.11}]}, "ground_state": {"method": "r²SCAN+rVV10", "program": "our DFT code", "energy_above_hull_meV_per_atom": 0, "magnetic_order": "none"}, "notes_on_the_results": {"notes": ["VASP then ran HSE06 on three of the defect's structures and on the perfect cell, with the atoms held. Those are the states that were stable in r²SCAN or might become so, and the hybrid hasn't tested any other charge. The valence-band top is the perfect cell's highest level, moved by r²SCAN's step from its k-point to the true top, and the gap of 1.6 eV is HSE06's by our DFT code. These values leave out spin–orbit coupling, which narrows the ground state's gap by 0.11 eV.", "As the Fermi level rises through the gap, the defect's charge goes from +2 to 0. (+2/0) lies 0.44 eV above the valence-band top and 1.11 eV below the conduction-band bottom. It takes more than one electron at once (negative U), and there the charge +1 lies 0.28 eV higher. No negative state was found to be stable in the gap.", "Counting from the valence-band top, the study from r²SCAN+rVV10's energies, in the same gap, has (+2/0) at 0.30 eV.", "At a charge of +2, one Ge atom nearby moves 1.2 Å away from the site, and then has 1 Se at 2.34 Å and 3 Te at 2.54 to 2.81 Å. At a charge of 0, its nearest Ge (at first 2.36 Å away) moves about 0.55 Å inwards.", "No run was made at a negative charge, since the search stops where PBEsol shows no level of the defect's own for more electrons, so such a state isn't ruled out."]}, "run_times": {"this_property": ["Our DFT code, r²SCAN single point (14 atoms, 24 k-points): 16 s on 4 vCPUs (AMD EPYC).", "Our DFT code, r²SCAN single point (14 atoms, 90 k-points): 15 s on 16 vCPUs (AMD EPYC).", "Our DFT code, r²SCAN single point with band energies (14 atoms, 24 k-points, bands at 75 k-points): 16 s on 16 vCPUs (AMD EPYC).", "Our DFT code, r²SCAN single point with band energies (14 atoms, 24 k-points, bands at 22 k-points): 26 s on 4 vCPUs (AMD EPYC).", "Our DFT code, HSE06 single point with band energies (14 atoms, 36 k-points, bands at 3 k-points): 3.2 min on 32 vCPUs (AMD EPYC).", "Our DFT code, r²SCAN single point with band energies (14 atoms, 40 k-points, bands at 4 k-points): 19 s on 4 vCPUs (AMD EPYC).", "Our DFT code, r²SCAN DFPT Γ-point phonons, permittivity and Born charges with their ground state (14 atoms, 60 k-points, further k-points of its own for the field's response): 3.7 min on 16 vCPUs (AMD EPYC).", "pydefect, finite-size charge corrections, 8 runs: 1 to 4 s each on 4 vCPUs, summing to 21 s.", "Its runs, timed or not, include those on the perfect crystal, and the semilocal search for the defect's structures."]}}